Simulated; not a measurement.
{"formula": "Bi4V2O11", "space_group": "P2_1/c", "property": "elastic stiffness", "method": {"name": "r²SCAN, from the stresses under strains of about 1% with the atoms relaxed, at 0 K", "program": "dft", "known_error": "In our tests of r²SCAN on semiconductors and insulators without moments, the bulk modulus was typically 6% from the measured one (167 crystals), and the shear modulus 4%, mostly too high (57)."}, "notes": ["The constants are the independent ones, in Voigt's notation, with x along a and y in the plane of a and b.", "The first three moduli are a polycrystal's, as Hill's means of Reuss's and Voigt's bounds, and they give the sound speeds and the Debye temperature. The hydrostatic bulk modulus is a single crystal's, in the limit of zero pressure. The minimum conductivity is Cahill's estimate of what vibrations alone would carry in the same solid fully disordered, at high temperature, and isn't the crystal's.", "An elastically stable crystal can still have unstable vibrations.", "The values leave out spin–orbit coupling."], "caution": "The crystal's structure or ground state is in some doubt; see the notes after the results.", "values": {"bulk_modulus_GPa": 49.3, "shear_modulus_GPa": 36.4, "young_modulus_GPa": 87.7, "poisson_ratio": 0.2, "elastically_stable": true, "elastic_constants_GPa": {"C11": 120, "C12": 19.8, "C13": 26.7, "C22": 113, "C23": 9.1, "C33": 107, "C44": 23.0, "C55": 40.1, "C66": 37.1, "C15": -25.4, "C25": -1.9, "C35": 6.0, "C46": 1.4}, "density_g_per_cm3": 7.53, "hydrostatic_bulk_modulus_GPa": 48.7, "bulk_modulus_bounds_GPa": [48.7, 50.0], "shear_modulus_bounds_GPa": [33.9, 38.9], "universal_anisotropy_index": 0.77, "bulk_over_shear_modulus": 1.36, "young_moduli_along_x_y_z_GPa": [92.5, 109, 96.8], "linear_compressibilities_along_x_y_z_per_TPa": [6.3, 7.27, 6.98], "longitudinal_sound_speed_km_per_s": 3.61, "transverse_sound_speed_km_per_s": 2.2, "mean_sound_speed_km_per_s": 2.43, "debye_temperature_K": 297, "minimum_lattice_thermal_conductivity_W_per_m_K": 0.75}, "structure": {"cell": {"a": 8.013, "b": 11.342, "c": 5.7, "beta": 108.52}, "sites": [["Bi", "4e", 0.3385, 0.1267, 0.4811], ["Bi", "4e", 0.3391, 0.6256, 0.3879], ["V", "4e", 0.0184, 0.614, 0.7244], ["O", "2a", 0, 0, 0], ["O", "4e", 0.1136, 0.7256, 0.6288], ["O", "4e", 0.1632, 0.5551, 0.9837], ["O", "4e", 0.1885, 0.1523, 0.7741], ["O", "4e", 0.4946, 0.5059, 0.7468], ["O", "4e", 0.5076, 0.2465, 0.259]], "relaxed_in": "r²SCAN", "starting_structure": "a calculated one from the Alexandria database"}, "ground_state": {"method": "r²SCAN", "program": "dft", "energy_above_hull_meV_per_atom": 6, "magnetic_order": "none"}, "notes_on_the_results": {"notes": ["The remaining notes are on the crystal's structure and ground state.", "Such an estimate is often off by about 10 meV per atom. The estimate rests on a structure that a learned potential relaxed, and DFT didn't.", "Without spin–orbit coupling, a wide gap in r²SCAN of an oxide of Bi is typically within about 10% of the measured edge of absorption."]}, "run_times": {"this_property": ["r²SCAN relaxation in a fixed cell for the elastic constants, 9 runs (34 atoms, 40 k-points): from 21 s (4 steps) to 2.0 min (8 steps) on 16 vCPUs, summing to 7.8 min."]}}